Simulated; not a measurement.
{"formula": "Rb3PaNp2S6", "space_group": "C2/m", "property": "band gap", "method": {"name": "HSE06, without phonons or spin–orbit coupling", "program": "dft", "known_error": "In our tests HSE06 left no gap in two magnets that are measured to have one of about 1 eV or more."}, "notes": ["The calculation keeps the crystal's symmetry, so it could miss a gap that needs orbitals or charges to order, or atoms to pair.", "The remaining notes are on the crystal's structure and ground state.", "Few compounds of Pa have been made, so a missing competing phase is likelier than usual.", "A partly filled 5f shell has several states in r²SCAN, and a calculation can end in one that is up to 0.1 eV per atom above the lowest, with another gap and another ranking of the magnetic orders.", "The ground state's moments on protactinium and neptunium are the spins alone, without the orbital moments that spin–orbit coupling brings. The real moments on protactinium and neptunium, and their order, may be quite different, or they may vanish.", "r²SCAN puts the filled 5f levels of protactinium and neptunium too high and the empty ones too low, which can close a gap.", "r²SCAN+rVV10 can give a metal moments that are too large, or that the real one lacks, and can choose the wrong order."], "caution": "The crystal's structure or ground state is in some doubt; see the notes after the results.", "values": {"band_gap_eV": 0.0}, "structure": {"cell": {"a": 7.131, "b": 12.353, "c": 8.008, "beta": 107.14}, "sites": [["Rb", "2a", 0, 0, 0], ["Rb", "4g", 0, 0.3316, 0], ["Pa", "2d", 0, 0.5, 0.5], ["Np", "4h", 0, 0.1674, 0.5], ["S", "4i", 0.241, 0, 0.6994], ["S", "8j", 0.2307, 0.3367, 0.6992]], "relaxed_in": "r²SCAN+rVV10", "starting_structure": "a calculated one from the Alexandria database"}, "ground_state": {"method": "r²SCAN+rVV10", "program": "dft", "energy_above_hull_meV_per_atom": 18, "band_gap_eV": 0.0, "band_gap_with_spin_orbit_eV": 0.0, "magnetic_order": "antiferromagnetic", "kind_of_order_is_decided_in_this_method": false}, "notes_on_the_results": {"notes": ["The remaining notes are on the crystal's structure and ground state.", "The magnetic order is undecided, since the lowest states are too close to rank with confidence."]}, "run_times": {"this_property": ["HSE06 single point with band energies, 2 runs (24 atoms, 24 k-points, bands at 8 k-points, spin-polarised): 25 to 71 min each on 32 vCPUs (Intel Xeon).", "PBEsol+U single point, 3 runs (24 atoms, 4 k-points, spin-polarised): 25 s to 4.4 min each on 4 vCPUs (Intel Xeon), summing to 8.7 min.", "PBEsol+U search for the lowest filling of the orbitals (24 atoms, 4 k-points, spin-polarised, light settings): 2.1 min on 4 vCPUs (Intel Xeon).", "HSE06 single point with band energies, with its SCF unconverged, 4 runs (24 atoms, 24 k-points, bands at 8 k-points, spin-polarised): 3.9 to 8.5 min each on 32 vCPUs (Intel Xeon), summing to 24 min.", "Together these used 65 vCPU-hours."]}}